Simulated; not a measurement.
{"formula": "K2PbHfTe4", "space_group": "P2/m", "property": "effective masses", "method": {"name": "r²SCAN+rVV10 without spin–orbit coupling or phonons, as the bare bands' conductivity masses, averaged over each edge's carriers at 300 K", "program": "The DFT code and BoltzTraP2 26.3.1", "known_error": "Without spin–orbit coupling, masses in compounds of Tl, Pb, Bi, Po or At can be far off, and in our tests on two lead chalcogenides were about four times the measured ones or more."}, "notes": ["A carrier's mass is the harmonic mean over directions.", "The distance to the next band is the least at one k-point, among the states within 0.1 eV of the edge.", "Spin–orbit coupling on its heavy atoms can change the masses markedly.", "Values are capped at 50 mₑ. A heavier mass is only rough, and the interpolation's noise can make it far too light.", "Coordinates of k are in the reciprocal axes of the conventional cell.", "The remaining notes are on the crystal's structure and ground state.", "Without spin–orbit coupling, the gap in r²SCAN+rVV10 of a compound of Pb, Bi or Po can be far wider than the real one, as it is in PbTe and Bi₂Te₃.", "With spin–orbit coupling a gap in r²SCAN+rVV10 is usually too narrow, so it needn't be nearer the real one than the gap without."], "values": {"electron_mass_mₑ": 0.5, "electron_masses_by_direction_mₑ": {"along b": 0.19, "along [101]": 1.6, "at 3° from [10−1]": "over 50"}, "electron_density_of_states_mass_mₑ": 1.7, "effective_density_of_conduction_states_at_300_K_per_cm3": 5.7e+19, "conduction_bottom_at": "zone-boundary point k = (0.5, 0, −0.5)", "distance_to_the_next_conduction_band_eV": 1.02, "hole_mass_mₑ": 0.46, "hole_masses_by_direction_mₑ": {"at 4° from a": 0.25, "along b": 0.46, "at 4° from the normal to the ab plane": 2.4}, "hole_density_of_states_mass_mₑ": 0.58, "effective_density_of_valence_states_at_300_K_per_cm3": 1.1e+19, "valence_top_at": "zone-boundary point k = (0.5, 0, 0)", "distance_to_the_next_valence_band_eV": 0.23}, "structure": {"cell": {"a": 7.876, "b": 4.367, "c": 8.367, "beta": 106.51}, "sites": [["K", "1a", 0, 0, 0], ["K", "1e", 0.5, 0.5, 0], ["Pb", "1f", 0, 0.5, 0.5], ["Hf", "1g", 0.5, 0, 0.5], ["Te", "2m", 0.2662, 0, 0.7103], ["Te", "2n", 0.2885, 0.5, 0.2995]], "relaxed_in": "r²SCAN+rVV10", "starting_structure": "a calculated one from the Alexandria database"}, "ground_state": {"method": "r²SCAN+rVV10", "program": "dft", "energy_above_hull_meV_per_atom": 6, "magnetic_order": "none"}, "notes_on_the_results": {"notes": ["Electrons, whose edge lies at the zone-boundary point k = (0.5, 0, −0.5): 0.19 mₑ along b, 1.56 along [101] and 88 at 3° from [10−1], with a harmonic mean of 0.50. Their density-of-states mass, with all bands and valleys, is 1.74 mₑ. At the edge's own wavevector, the next band lies 1.13 eV higher. Among the states within 0.1 eV of the edge, that vertical distance falls to about 1.02 eV."]}, "run_times": {"this_property": ["r²SCAN+rVV10 single point with band energies, 6 runs (8 atoms, 80 k-points): from 6 s (bands at 255 k-points) to 24 s (bands at 320 k-points) on 16 vCPUs, summing to 97 s.", "BoltzTraP2, band interpolation and Boltzmann transport (8 atoms, 3 bands, 660 irreducible k-points): 24 s on 4 vCPUs (Intel Xeon).", "Together these used 27 vCPU-minutes."]}}